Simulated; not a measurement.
{"formula": "BaMg2OsH8", "space_group": "P4_2/mmc", "property": "Mössbauer parameters", "of": {"nucleus": "189Os"}, "method": {"name": "r²SCAN", "program": "dft", "known_error": "These runs use's own PAW data, which differ from the ground state's."}, "notes": ["The parameters are for atoms at rest. Velocities are for the γ ray of 36.2 keV. The coupling is eQVzz, for the ground level's tabulated quadrupole moment Q of +860 mb (Stone, IAEA, INDC(NDS)-0833, 2021).", "The isomer shift is against a source of ¹⁸⁹Ir, from the density at the nucleus by a straight line that is fitted to the measured shifts of 5 sites. So few sites, none of them in an alloy, make the known error itself unsure, and three of them are complex ions, which we calculated in salts of our own choice. We haven't compared this nucleus's calculated couplings with measured ones.", "Spin–orbit coupling is left out, which can move the gradients at and beside Os. In our tests it moved some heavy elements' by next to nothing, and Bi's in Bi₂Se₃ by over half.", "The remaining notes are on the crystal's structure and ground state.", "The gap in r²SCAN is typically 20 to 30% too narrow, by our tests."], "values": {"sites": {"Os": {"isomer_shift_mm_per_s": 0.26, "quadrupole_coupling_mm_per_s": -9.18, "Vzz_1e21_V_per_m2": -12.9, "asymmetry": 0, "Vzz_axis": "along c (towards a neighbouring H)"}}}, "structure": {"cell": {"a": 4.964, "c": 10.809}, "sites": [["Ba", "2c", 0, 0.5, 0], ["Mg", "4i", 0, 0.5, 0.3604], ["Os", "2e", 0, 0, 0.25], ["H", "4g", 0, 0, 0.0936], ["H", "4k", 0.2498, 0.5, 0.5], ["H", "8n", 0.2436, 0.2436, 0.25]], "relaxed_in": "r²SCAN", "starting_structure": "a measured one from the Crystallography Open Database"}, "ground_state": {"method": "r²SCAN", "program": "dft", "energy_above_hull_meV_per_atom": 0, "magnetic_order": "none"}, "notes_on_the_results": {"notes": ["By Löwdin's projections in the DFT code, Os's d orbitals hold 7.53 electrons, and dxy + dx²−y² − (dxz + dyz)/2 − dz² is −0.04, with z along the axis of Vzz. These counts move charge from anions to cations, so they compare only between sites with like neighbours, and to about 0.03 electron. A positive imbalance makes Vzz more positive, but uneven p orbitals, which aren't counted, often outweigh it."]}, "run_times": {"this_property": ["r²SCAN single point with electric field gradients (24 atoms, 144 k-points): 24 s on 4 vCPUs (Intel Xeon).", "r²SCAN single point (24 atoms, 144 k-points): 15 s on 4 vCPUs (AMD EPYC).", "Together these used 2.6 vCPU-minutes."]}}